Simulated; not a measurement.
{"formula": "BaRh2GeP", "space_group": "I4mm", "property": "surface energy and work function", "of": {"face": "(0 0 1)", "terminations": ["half a plane of Ba, with P at 1.92 Å beneath it as cut", "half a plane of Ba, with Ge at 1.99 Å beneath it as cut"]}, "method": {"name": "r²SCAN on a slab", "program": "dft", "known_error": "In our r²SCAN tests, work functions were 0.2 eV too low on average and up to 0.7 (37 faces of 16 crystals), and five elements' mean surface energies within 21% of measurement; compounds' are untested."}, "notes": ["The surface stress is rough: in our test on one face of a metal, it went from 0.8 to 1.9 N/m with the mesh and the thickness.", "The cut leaves half of one plane on each side, and a face that ends in a whole plane can have very different values.", "The cut breaks 12.4 Ba–Ge (3.47 Å) and 12.4 Ba–P (3.43 Å) bonds per nm², for the two new faces together.", "The slab's two sides differ, so its energy and stress are their means, and any pair of numbers is in the order of the terminations.", "The slab is bare and stoichiometric. A learned potential (PET-OMat) chose its cut and starting positions, from which r²SCAN relaxed it, with its middle held. A reconstruction may have been missed, and no other thickness was tried."], "caution": "Some of these results are doubtful; see the notes after them.", "values": {"mean_surface_energy_J_per_m2": 0.72, "work_function_eV": [1.73, 1.51], "mean_tensile_surface_stress_averaged_over_directions_N_per_m": 0.6, "outer_atoms_move_out_from_slab_middle_A": [{"Ba": -0.34}, {"Ba": -0.4}]}, "structure": {"cell": {"a": 4.014, "c": 12.941}, "sites": [["Ba", "2a", 0, 0, 0], ["Rh", "4b", 0, 0.5, 0.2368], ["Ge", "2a", 0, 0, 0.3461], ["P", "2a", 0, 0, 0.6482]], "relaxed_in": "r²SCAN", "starting_structure": "a calculated one from the Open Quantum Materials Database", "slab": {"atoms": 20, "thickness_A": 12.9, "surface_cell": {"a": 5.68, "b": 5.68, "gamma": 90.0}}}, "ground_state": {"method": "r²SCAN", "program": "dft", "energy_above_hull_meV_per_atom": 0, "magnetic_order": "none"}, "notes_on_the_results": {"notes": ["Those differ slightly, which adds to the error of any difference between the runs, and can by itself fail a check."]}, "run_times": {"this_property": ["The learned potential PET-OMat, first guess at the structure, which DFT may not use (5 atoms): 29 s on 4 vCPUs (AMD EPYC).", "The learned potential PET-OMat, screening and relaxations of candidate slabs, 3 runs (at most 112 atoms): from 34 s (1 face) to 2.0 min (12 faces) on 16 vCPUs (AMD EPYC), summing to 3.5 min.", "r²SCAN relaxation in a fixed cell (20 atoms, 49 k-points, cell with vacuum, 3 steps): 57 s on 16 vCPUs (AMD EPYC).", "r²SCAN single point (20 atoms, 100 k-points, cell with vacuum): 39 s on 16 vCPUs (AMD EPYC).", "r²SCAN single point, 5 runs: from 38 s (10 atoms, 952 k-points) to 67 s (40 atoms, 56 k-points, cell with vacuum) on 16 vCPUs, summing to 4.4 min.", "r²SCAN single point, 2 runs (5 atoms): 1.9 min (1,904 k-points) and 1.9 min (1,932 k-points) on 4 vCPUs (Intel Xeon).", "r²SCAN relaxation in a fixed cell, 3 runs (cell with vacuum): from 36 s (20 atoms, 81 k-points, 5 steps) to 7.5 min (40 atoms, 30 k-points, 10 steps) on 16 vCPUs, summing to 9.0 min.", "Together these used 5.2 vCPU-hours.", "These runs were for 4 cuts of its faces together."]}}